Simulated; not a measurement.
{"formula": "SrBi3", "space_group": "Pm-3m", "property": "surface energy and work function", "of": {"face": "(1 0 0)", "termination": "half a plane of Bi, with SrBi at 2.51 Å beneath it as cut"}, "method": {"name": "r²SCAN+rVV10 on a slab", "program": "dft", "known_error": "In our r²SCAN tests, work functions were 0.2 eV too low on average and up to 0.7 (37 faces of 16 crystals), and five elements' mean surface energies within 21% of measurement; compounds' are untested."}, "notes": ["The surface stress is rough: in our test on one face of a metal, it went from 0.8 to 1.9 N/m with the mesh and the thickness.", "The cut leaves half of one plane on each side, and a face that ends in a whole plane can have very different values.", "The cut breaks 23.8 Bi–Bi (3.55 Å) and 15.9 Sr–Bi (3.55 Å) bonds per nm², for the two new faces together.", "The slab is bare and stoichiometric. A learned potential (PET-OMat) chose its cut and starting positions, from which r²SCAN+rVV10 relaxed it. A reconstruction may have been missed, and no other thickness was tried.", "The values leave out spin–orbit coupling."], "values": {"surface_energy_J_per_m2": 0.58, "work_function_eV": 4.12, "tensile_surface_stress_averaged_over_directions_N_per_m": 0.9, "outer_atoms_move_out_from_slab_middle_A": {"Bi": -0.19}}, "structure": {"cell": {"a": 5.019}, "sites": [["Sr", "1a", 0, 0, 0], ["Bi", "3c", 0, 0.5, 0.5]], "relaxed_in": "r²SCAN+rVV10", "starting_structure": "a calculated one from the Materials Project", "slab": {"atoms": 24, "thickness_A": 15.1, "surface_cell": {"a": 7.1, "b": 7.1, "gamma": 90.0}}}, "ground_state": {"method": "r²SCAN+rVV10", "program": "dft", "energy_above_hull_meV_per_atom": 35, "magnetic_order": "none"}, "notes_on_the_results": {"notes": ["Another cut of this face gives 0.64 J/m², as the mean of its two sides."]}, "run_times": {"this_property": ["The learned potential PET-OMat, first guess at the structure, which DFT may not use (4 atoms): 12 s on 4 vCPUs (AMD EPYC).", "The learned potential PET-OMat, screening and relaxations of candidate slabs, 3 runs (at most 112 atoms): from 21 s (1 face) to 64 s (9 faces) on 16 vCPUs, summing to 2.2 min.", "r²SCAN+rVV10 relaxation in a fixed cell, 6 runs (cell with vacuum): from 14 s (20 atoms, 36 k-points, 4 steps) to 89 s (32 atoms, 24 k-points, 7 steps) on 16 vCPUs (AMD EPYC), summing to 4.1 min.", "r²SCAN+rVV10 single point, 8 runs: from 9 s (8 atoms, 832 k-points) to 79 s (32 atoms, 48 k-points, cell with vacuum) on 16 vCPUs (AMD EPYC), summing to 5.1 min.", "r²SCAN+rVV10 single point, 3 runs (4 atoms): from 16 s (1,573 k-points) to 37 s (1,672 k-points) on 4 vCPUs (AMD EPYC), summing to 88 s.", "Together these used 3.1 vCPU-hours.", "These runs were for 6 cuts of its faces together."]}}